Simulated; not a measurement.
{"formula": "GaPo", "space_group": "P-6m2", "property": "relaxed structure and formation energy", "method": {"name": "r²SCAN+rVV10", "program": "our DFT code", "known_error": "On layered crystals in our tests, it missed measured formation enthalpies by 0.08 eV per atom and volumes by 1.9% on average."}, "notes": ["A learned potential took the relaxation's first steps, and DFT finished it. No distortion of lower symmetry was looked for, except any that an order of spins or orbitals brings, so the crystal may be unstable against one.", "The values with spin–orbit coupling rest on a further run, with no atom moved. All the others leave it out. In our tests on six compounds, our DFT code and VASP differed by 0.01 eV per atom on average in the coupling's effect on the formation energy.", "The hull is built from a list of measured and predicted phases of these elements, in the same method. Most of those were relaxed by a learned potential and then loosely by DFT, which in a few left the potential's cell as it was.", "Without spin–orbit coupling, which lowers free atoms of Tl, Pb, Bi and Po, the cohesive energy is too high.", "The density takes Po's mass number as 209.", "A label such as Ga1 counts that element's sites, in the structure's order.", "Nearly all the compounds of Po from which the hull is built are copies of like elements' compounds, so a missing competing phase is likelier than usual.", "Polonium has no stable isotope, so this crystal is radioactive."], "caution": "Some of these results are doubtful; see the notes after them.", "structure": {"cell": {"a": 4.202, "c": 17.054}, "sites": [["Ga", "2g", 0, 0, 0.0712], ["Ga", "2h", "1/3", "2/3", 0.4288], ["Po", "2g", 0, 0, 0.3517], ["Po", "2i", "2/3", "1/3", 0.1485]], "relaxed_in": "r²SCAN+rVV10", "before_relaxation": {"source": "a guess, made by putting other elements into another crystal's structure, with its cell estimated from like compounds, by learned potentials and a fit to DFT's volumes", "space_group": "P-6m2", "cell": {"a": 4.228, "c": 17.916}, "sites": [["Ga", "2g", 0, 0, 0.0678], ["Ga", "2h", "1/3", "2/3", 0.4322], ["Po", "2g", 0, 0, 0.359], ["Po", "2i", "2/3", "1/3", 0.1411]]}}, "values": {"formation_energy_eV_per_atom": -0.239, "energy_above_hull_meV_per_atom": 11, "cohesive_energy_eV_per_atom": 2.98, "band_gap_eV": 0.0, "states_at_fermi_level_per_eV_per_atom": 0.002, "unenhanced_sommerfeld_coefficient_mJ_per_K2_per_mol_of_atoms": 0.004, "density_g_per_cm3": 7.1, "volume_Å3_per_atom": 32.6, "magnetic_order": "none", "formation_energy_with_spin_orbit_eV_per_atom": -0.152, "band_gap_with_spin_orbit_eV": 0.0, "states_at_fermi_level_with_spin_orbit_per_eV_per_atom": 0.019, "dimensions_of_bonding": 2, "is_polar": false, "nearest_neighbours_Å": {"Ga–Ga": 2.43, "Ga–Po": 2.76}, "neighbours": {"Ga1": "1 Ga at 2.43 Å and 3 Po at 2.76 Å", "Ga2": "1 Ga at 2.43 Å and 3 Po at 2.76 Å", "Po1": "3 Ga at 2.76 Å", "Po2": "3 Ga at 2.76 Å"}, "lowest_mixture_of_other_formulas": [{"formula": "Ga7Po10", "space_group": "R32", "share_of_atoms": 0.85, "formation_energy_eV_per_atom": -0.201, "structure_is_by_analogy": true}, {"formula": "Ga", "share_of_atoms": 0.15}], "energy_above_that_mixture_meV_per_atom": -68}, "notes_on_the_results": {"notes": ["The states at the Fermi level are averaged over about 0.1 eV. The mesh of k-points doesn't resolve so few, so they and the Sommerfeld coefficient are only rough.", "The strongest bonds, judged by their lengths, form layers, and the shortest contact between those is Po–Po at 4.23 Å.", "The formation energy is relative to α-Ga and simple cubic Po.", "The crystal lies 11 meV per atom above another structure of this formula, one built by analogy with a form of GaTe, in space group C2/m. That structure has a formation energy of −0.250 eV per atom and 32.4 Å³ per atom, and is listed with 12 atoms in its primitive cell. On its own mesh of k-points, that structure's gap is 0.6 eV in r²SCAN+rVV10 (a full calculation, which looks between those k-points, may find it up to 1 eV narrower, or closed).", "The relaxed crystal is itself among the listed phases, one built by analogy with a form of GaSe.", "No moments survive from a start with parallel spins.", "Any gap is under 0.05 eV, as the valence and conduction bands touch or nearly do. They are at most 0.01 eV apart.", "With spin–orbit coupling it has no gap, as the valence and conduction bands overlap by at least 0.03 eV. Without it there is none, as they touch.", "Its bands, in r²SCAN+rVV10, touch or overlap only slightly, and that functional can close a real gap."]}, "run_times": {"relaxation_and_ground_state": ["The learned potential PET-MAD, first guess at the structure, which DFT may not use (8 atoms): 14 s on 4 vCPUs (AMD EPYC).", "Our DFT code, r²SCAN+rVV10 single point, 3 runs (8 atoms): from 22 s (162 k-points, light settings) to 67 s (72 k-points, spin-polarised) on 4 vCPUs (Intel Xeon), summing to 2.5 min.", "Our DFT code, r²SCAN+rVV10 relaxation, 2 runs (8 atoms): 74 s (432 k-points, 6 steps) and 2.5 min (243 k-points, 17 steps) on 16 vCPUs (Intel Xeon).", "Our DFT code, r²SCAN+rVV10 single point with band energies, 2 runs (8 atoms, 300 k-points): 34 s (bands at 96 k-points) and 73 s (bands at 245 k-points) on 16 vCPUs (Intel Xeon).", "Our DFT code, r²SCAN+rVV10 single point with band energies, 3 runs (8 atoms, 300 k-points): from 42 s (bands at 22 k-points) to 58 s (bands at 13 k-points) on 4 vCPUs (Intel Xeon), summing to 2.5 min.", "Our DFT code, r²SCAN+rVV10 single point with density of states (8 atoms, 98 k-points, 784-point k-mesh for the density of states): 59 s on 4 vCPUs (Intel Xeon).", "Our DFT code, r²SCAN+rVV10+SOC single point with density of states (8 atoms, 98 k-points, 784-point k-mesh for the density of states): 2.7 min on 16 vCPUs (Intel Xeon).", "Our DFT code, r²SCAN+rVV10+SOC single point with band energies, 2 runs (8 atoms, 98 k-points): 81 s (bands at 12 k-points) and 5.7 min (with a search for the band edges over many further k-points) on 16 vCPUs (Intel Xeon).", "Together these used 4.5 vCPU-hours."]}}